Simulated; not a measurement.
{"formula": "Na4Y3VO8", "space_group": "C2/m", "property": "relaxed structure and formation energy", "method": {"name": "r²SCAN+U (U = 1 eV on V)", "program": "dft", "known_error": "On oxides and halides with a U in our tests, it missed measured formation enthalpies by 0.03 eV per atom and volumes by 1% on average. Its competing phases and elements may have used any of our builds. Put on one zero, their energies agreed within 0.13 meV per atom in nine of ten, but about one magnetic run in fifty ended in another state."}, "notes": ["A learned potential took the relaxation's first steps, and DFT finished it. No distortion of lower symmetry was looked for, except any that an order of spins or orbitals brings, so the crystal may be unstable against one.", "The hull is built from a list of measured and predicted phases of these elements, in the same method. Most of those were relaxed by a learned potential and then loosely by DFT, which in a few left the potential's cell as it was.", "The energies of the metals with a U, and of O₂, F₂ and Cl₂, each have a shift that is fitted to measured formation enthalpies.", "A label such as Na1 counts that element's sites, in the structure's order.", "The formation energy is relative to bcc Na, hcp Y (ferromagnetic in r²SCAN, unlike the real metal; the moments lower that metal by about 40 meV per Y atom), V's fitted energy and O₂'s fitted energy.", "Our list of phases has no other structure of this formula, so none was compared.", "In our tests on oxides, the gap in r²SCAN with a U missed measured ones by 0.5 eV on average, and was about as often too wide as too narrow.", "r²SCAN+U can choose the wrong magnetic order, or give one to a crystal that really has none."], "caution": "Some of these results are doubtful; see the notes after them.", "values": {"formation_energy_eV_per_atom": -2.872, "energy_above_hull_meV_per_atom": 59, "band_gap_eV": 1.67, "density_g_per_cm3": 4.3, "volume_Å3_per_atom": 12.97, "magnetic_order": "antiferromagnetic", "kind_of_order_is_decided_in_this_method": true, "net_moment_μB_per_formula_unit": 0.0, "dimensions_of_bonding": 3, "is_polar": false, "nearest_neighbours_Å": {"V–O": 2.09, "Y–O": 2.24, "Na–O": 2.44}, "neighbours": {"Na1": "6 O (2 at 2.49 and 4 at 2.61 Å) [NaO₆ octahedron, angles 86 to 94°]", "Na2 and Na3": "6 O at 2.44 to 2.48 Å [NaO₆ octahedron, angles 77 to 103°]", "Y1 and Y2": "6 O at 2.24 to 2.29 Å [YO₆ octahedron, angles 77 to 103°]", "V": "6 O (4 at 2.09 and 2 at 2.23 Å) [VO₆ octahedron, angles 86 to 94°]", "O1": "3 Y at 2.24 Å and 3 Na (2 at 2.46 and 1 at 2.48 Å)", "O2 and O3": "1 V at 2.09 to 2.23 Å, 2 Y at 2.26 to 2.29 Å and 3 Na at 2.44 to 2.61 Å"}, "shortest_distances_of_other_pairs_Å": {"Na–Na": 3.3, "Y–Y": 3.3, "Y–V": 3.3, "Na–Y": 3.33, "Na–V": 3.33}, "lowest_mixture_of_other_formulas": [{"formula": "NaYO2", "space_group": "C2/c", "share_of_atoms": 0.75, "formation_energy_eV_per_atom": -3.127, "structure_is_from": "the Materials Project"}, {"formula": "NaVO2", "space_group": "R-3m", "share_of_atoms": 0.25, "formation_energy_eV_per_atom": -2.346, "structure_is_from": "the Materials Project"}], "energy_above_that_mixture_meV_per_atom": 59}, "structure": {"cell": {"a": 11.496, "b": 6.605, "c": 6.666, "beta": 124.88}, "sites": [["Na", "2a", 0, 0, 0], ["Na", "2b", 0, 0.5, 0], ["Na", "4e", 0.25, 0.25, 0], ["Y", "2c", 0, 0, 0.5], ["Y", "4f", 0.25, 0.25, 0.5], ["V", "2d", 0, 0.5, 0.5], ["O", "4i", 0.2376, 0, 0.7153], ["O", "4i", 0.2638, 0, 0.2828], ["O", "8j", 0.0089, 0.2689, 0.2955]], "relaxed_in": "r²SCAN+U (U = 1 eV on V)", "before_relaxation": {"source": "a calculated one from the Alexandria database", "space_group": "C2/m", "cell": {"a": 11.618, "b": 6.68, "c": 6.767, "beta": 124.75}, "sites": [["Na", "2a", 0, 0, 0], ["Na", "2b", 0, 0.5, 0], ["Na", "4e", 0.25, 0.25, 0], ["Y", "2c", 0, 0, 0.5], ["Y", "4f", 0.25, 0.25, 0.5], ["V", "2d", 0, 0.5, 0.5], ["O", "4i", 0.2372, 0, 0.7137], ["O", "4i", 0.2653, 0, 0.2851], ["O", "8j", 0.0095, 0.2669, 0.2953]]}}, "notes_on_the_results": {"notes": ["The lowest orders that were compared lie within 1 meV per magnetic atom of each other, so in this method the crystal would order only below about 10 K, if at all, unless other pairs of spins couple more strongly.", "Through its 6 O, Na1 shares edges with 6 Na and 6 Y, and corners with 6 V. Through their 6 O, Na2 and Na3 each share edges with 6 Na, 4 Y and 2 V, and corners with 6 Y. Through its 6 O, each Y shares edges with 6 Na, 4 Y and 2 V, and corners with 6 Na. Through its 6 O, V shares edges with 6 Na and 6 Y, and corners with 6 Na.", "Occupations of the d shells' natural orbitals, out of 1 for each spin, with U = 1 eV on V: V, majority 0.99 × 2, 0.28, 0.20, 0.14 and minority 0.22, 0.18, 0.10, 0.07 × 2.", "The electrons with a U may settle in several states, and this is the lowest that a search found in this cell.", "Whether the band gap is direct is left open, since the calculated cell, of 32 atoms, is nearly 8 copies of a smaller one, whose bands it folds together."]}, "run_times": {"relaxation_and_ground_state": ["The learned potential PET-OMat, first guess at the structure, which DFT may not use (16 atoms): 8 s on 4 vCPUs (Intel Xeon).", "r²SCAN+U single point, 8 runs: from 16 s (16 atoms, 48 k-points, spin-polarised, light settings) to 48 s (32 atoms, 18 k-points, spin-polarised, light settings) on 4 vCPUs (Intel Xeon), summing to 3.5 min.", "r²SCAN+U single point, 6 runs (32 atoms, spin-polarised): from 13 s (24 k-points, light settings) to 40 s (100 k-points) on 16 vCPUs (Intel Xeon), summing to 2.1 min.", "r²SCAN+U search for the lowest filling of the orbitals, 2 runs (spin-polarised, light settings): 37 s (32 atoms, 8 k-points) and 73 s (16 atoms, 16 k-points) on 4 vCPUs (Intel Xeon).", "r²SCAN+U relaxation, 2 runs (16 atoms, spin-polarised): 19 s (48 k-points, 7 steps) and 36 s (200 k-points, 2 steps) on 16 vCPUs (Intel Xeon).", "r²SCAN+U single point with band energies, 2 runs (32 atoms, 100 k-points, spin-polarised): 51 s (bands at 48 k-points) and 2.9 min (bands at 79 k-points) on 16 vCPUs (Intel Xeon).", "Together these used 2.2 vCPU-hours."]}}